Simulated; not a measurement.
{"formula": "RbEuO2", "space_group": "R-3m", "property": "magnetic ground state among collinear orders", "method": {"name": "r²SCAN", "program": "dft", "known_error": "On compounds whose moments are Eu's in our tests, it told rightly whether a magnet has a net moment or is an antiferromagnet in 40 of 65, gave a net moment to 25 of the 51 antiferromagnets, and gave moments to all 6 that have no magnetic order. Its competing phases and elements may have used one too. Put on one zero, their energies agreed within 0.13 meV per atom in nine of ten, but about one magnetic run in fifty ended in another state."}, "notes": ["The moments are spins alone, and a site's is that within a sphere whose radius is about 0.4 of its atom's shortest bond.", "r²SCAN puts Eu's filled 4f levels too high, which narrows the gap of a compound of divalent Eu or closes it, and its volume can be 5% too small. It also binds trivalent Eu too weakly, by about 0.6 eV for each Eu atom beyond its usual error, in our test against measurement.", "Beside the open 4f shell of trivalent Ce, Eu or Yb, the gap in r²SCAN usually opens at the 4f levels, and was 4 to 8 times too narrow in our tests on five oxides."], "caution": "Some of these results are doubtful; see the notes after them.", "structure": {"cell": {"a": 3.581, "c": 19.412}, "sites": [["Rb", "3a", 0, 0, 0], ["Eu", "3b", 0, 0, 0.5], ["O", "6c", 0, 0, 0.2258]], "relaxed_in": "r²SCAN", "starting_structure": "a measured one from the Crystallography Open Database"}, "values": {"magnetic_order": "ferromagnetic", "kind_of_order_is_decided_in_this_method": false, "net_moment_μB_per_formula_unit": 6.0, "magnetisation_T": 0.97, "site_moments_μB": {"Eu": 6.01, "O": -0.1}, "list_of_orders": [{"order": "parallel spins", "energy_meV_per_magnetic_atom": 0}, {"order": "spins opposed in none of the Eu–Eu pairs at 3.58 Å, none at 6.20 Å and all at 6.79 Å", "energy_meV_per_magnetic_atom": 0.1}, {"order": "spins opposed in 1/3 of the Eu–Eu pairs at 3.58 Å, 2/3 at 6.20 Å and 1/6 at 6.79 Å", "energy_meV_per_magnetic_atom": 6.5}, {"order": "spins opposed in 2/3 of the Eu–Eu pairs at 3.58 Å, 2/3 at 6.20 Å and 1/3 at 6.79 Å", "energy_meV_per_magnetic_atom": 12.8}]}, "ground_state": {"method": "r²SCAN", "program": "dft", "energy_above_hull_meV_per_atom": 0}, "notes_on_the_results": {"notes": ["By their coarse meshes of k-points, the list's energies can be several meV off.", "Its Eu has a moment of about 6 μB, which marks it as trivalent, or nearly so. The real trivalent ion has no moment in its ground state, since its orbital moment, which is left out here, cancels its spin. r²SCAN also puts its one empty majority-spin 4f level at or just above the Fermi level, which closes any real gap or makes it far too narrow.", "The magnetic order is undecided, since the lowest states are too close to rank with confidence. One of them has opposed spins and no net moment, and the values are for another.", "This is the lowest state found from seven collinear starts. The list's distances and energies, per Eu, are from rougher runs with fewer k-points, on the structure relaxed from parallel spins. With the full k-points, and relaxed only where that promised a gain, the best other state lies 0.1 meV per Eu higher. The list leaves out further states, from +12.9 up."]}}